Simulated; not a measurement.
{"formula": "SrUO3", "space_group": "Pnma", "property": "orbital make-up of the electronic states", "method": {"name": "r²SCAN+U (U = 1 eV on uranium), with Löwdin's projections of the states", "program": "dft", "known_error": "We haven't tested it with a U on an f shell, and without a U another choice of orbitals often changes a share by 10 to 60% of itself, and typically moves a centre by 0.1 eV, or by 0.3 for an early metal's d and 0.7 for a metal's p."}, "notes": ["The DFT code projects the states on free atoms' orbitals, made orthogonal by Löwdin's method, and our own script averages over energy, so counts and shares are approximate.", "A shell's centre is the mean energy of the middle 80% of its filled states, over all its element's atoms, and its marks are the means around their 10% and 90% points. Its count includes its share of the bonds, so a formally empty shell has one too.", "What a shell has below the lowest energy that is counted, as in the 2s bands of N, O and F, is left out, so its count can be short.", "Energies are from the valence-band top, and states are counted down to −12 eV. A shell may have gaps between its marks, so its centre is a mean and needn't be a level. Weight in a distant band can pull a mark far out, and the centre too.", "The U lowers the filled states of the shell that it acts on and raises the empty ones, so these figures depend on its size.", "In reality the 5f states of U are much changed by spin–orbit coupling and by correlation, which are left out, so their figures are only a rough guide.", "The shares of the highest filled and the lowest empty state are means over any states that are degenerate with them. Those within 0.3 eV can differ, since a flatter band nearby can outweigh that state.", "The rest of the states lies in shells that aren't named, such as most elements' outer s, or in no orbital, as between the atoms. Most metals' empty p shells aren't projected on, so their neighbours' counts and shares take in part of that weight.", "The empty d shell of Sr is projected on for the shares, and not for the counts.", "The d shells of Sr and U are wide enough to take in part of the neighbours' states, so their weight in the filled states can be too high.", "The remaining notes are on the crystal's structure and ground state.", "The ground state's moments on uranium are the spins alone, without the orbital moments that spin–orbit coupling brings. The real moments on uranium, and their order, may be quite different, or they may vanish.", "In our tests on UO₂, CeO₂ and CeF₃, the gap in r²SCAN+U was about 1 to 3 eV too narrow (against the measured gaps in Chen and Kaltsoyannis, J. Phys. Chem. C 126, 11426, 2022; Lukens et al., Chemical Science, 2023; and Itoh et al., Journal of Luminescence, 2009).", "r²SCAN+U can choose the wrong magnetic order, or give one to a crystal that really has none."], "caution": "The crystal's structure or ground state is in some doubt; see the notes after the results.", "values": {"filled_shells": {"U 6d": {"electrons_per_atom": 1.5, "centre_eV": -5.26, "lower_mark_eV": -6.0, "upper_mark_eV": -4.2}, "U 5f": {"electrons_per_atom": 2.8, "centre_eV": -1.54, "lower_mark_eV": -4.5, "upper_mark_eV": -0.3}, "O 2p": {"electrons_per_atom": 4.9, "centre_eV": -4.43, "lower_mark_eV": -5.7, "upper_mark_eV": -3.4}}, "shares_within_0.3_eV_of_the_valence_band_top_percent": {"U 5f": 88, "O 2p": 10, "U 6d": 1, "Sr 4d": 1, "the rest": 1}, "shares_within_0.3_eV_of_the_conduction_band_bottom_percent": {"U 5f": 85, "Sr 4d": 7, "O 2p": 3, "U 6d": 3, "the rest": 2}, "shares_of_the_highest_filled_state_percent": {"U 5f": 84, "O 2p": 14, "the rest": 2}, "shares_of_the_lowest_empty_state_percent": {"U 5f": 88, "Sr 4d": 10, "O 2p": 1, "the rest": 1}, "other_spins_edge_below_the_valence_band_top_eV": 2.98, "other_spins_edge_above_the_conduction_band_bottom_eV": 0.96, "top_and_bottom_have_opposite_spins": false}, "structure": {"cell": {"a": 6.229, "b": 8.629, "c": 6.007}, "sites": [["Sr", "4c", 0.0478, 0.25, 0.4874], ["U", "4a", 0, 0, 0], ["O", "4c", 0.4472, 0.25, 0.6098], ["O", "8d", 0.1998, 0.5586, 0.7019]], "relaxed_in": "r²SCAN+U (U = 1 eV on uranium)", "starting_structure": "a calculated one from the Alexandria database"}, "ground_state": {"method": "r²SCAN+U", "program": "dft", "energy_above_hull_meV_per_atom": 23, "magnetic_order": "ferromagnetic"}, "notes_on_the_results": {"notes": ["The remaining notes are on the crystal's structure and ground state.", "The electrons with a U may settle in several states, and this is the lowest that a search found in this cell."]}, "run_times": {"this_property": ["r²SCAN+U single point with density of states, 2 runs (20 atoms, 48 k-points, 567-point k-mesh for the density of states, spin-polarised): 84 s to 2.2 min each on 16 vCPUs (Intel Xeon).", "Of these, the runs added for the analysis of the shells (methods run: r²SCAN+U) used 35 vCPU-minutes.", "Of these, the runs added for the analysis of the band edges (methods run: r²SCAN+U) used 22 vCPU-minutes.", "A calculation may also rest on runs that weren't added for it."]}}